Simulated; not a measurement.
{"film": "Ni2Si", "face": "δ-Ni₂Si(100)", "precursor": "Ni(tmeda)Cl2", "co_reactants": ["Si2Cl6", "H2"], "abbreviations": {"tmeda": "tetramethylethylenediamine, C6H16N2"}, "about": "A calculated cycle of thermal atomic layer deposition (ALD), in growth on one face of the film itself, so it says nothing of nucleation on another material. Its values are calculated, and use a measurement only where they say so. The precursor and the process may never have been tried, and volatility wasn't calculated. * marks an adsorbed species, (g) a gas and (s) a solid. Formulas show which atoms are joined, and no multiple bonds.", "caveat": "In rev-vdW-DF2's tests of this slab with Cl, CO and an adatom, a finer k-mesh than the energies' moved an energy of adsorption by up to 0.007 eV (0.5%), a wider cell (where the site was the same) by 0.009 eV (0.7%), and more held layers by 0.07 eV (5.0%), where the percentages are of those energies' mean size. The film is taken to be this form of the crystal, though it may grow in another, or be amorphous.", "series": ["Thermal ALD on δ-Ni₂Si(100) with Si2Cl6 and then H2, in which the metal's precursor changes", "Thermal ALD on δ-Ni₂Si(100) from Ni(tmeda)Cl2, in which the co-reactant changes", "Thermal ALD from Ni(tmeda)Cl2 and Si2Cl6 and then H2, in which the film or its face changes"], "conditions": "Ni(tmeda)Cl2 at 10 Pa for 2 s, then Si2Cl6 at 100 Pa for 10 s, then H2 at 100 Pa for 10 s, each followed by 5 s in vacuum.", "method": {"slab": "The slab was cut from the crystal at rev-vdW-DF2's lattice (a = 5.016, b = 3.715, c = 7.040 Å), and is 6.9 Å thick, with its lowest 44% of atoms held and Ni outermost. In rev-vdW-DF2 it had the lowest surface energy, by only 1 to 3%, of 57 endings of 9 low-index faces that aren't polar, each in its smallest cell, at chemical potentials midway between those of the film's equilibria with its two neighbouring solids.", "dft": "Plane-wave PAW DFT in our DFT code. Each adsorbed fragment and each step was calculated alone on a slab about 11 to 14 Å wide. Learned potentials proposed poses and paths, and rev-vdW-DF2 gave the structures and the adsorbates' harmonic vibrations. r²SCAN+rVV10, optB88-vdW and RPBE are single points on those. optB88-vdW is close kin to rev-vdW-DF2, so their agreement shows little. RPBE has no dispersion, and can leave a molecule unbound on those structures, which acts as a false barrier to its landing, so its kinetics means little for bulky precursors.", "network": "The steps were listed by rule: the loss of each ligand, the scissions of small fragments, chosen transfers of H and of ligands, and the ways to volatile products. A step outside that list may be faster. A metal complex or silane that any of our cycles doses is taken only in the pose in which it lands, even where a step makes it on the face. Some have a form that is lower by 0.2 to about 2 eV, so such a step can be far too slow. A larger ligand breaks down only by the one or two routes that a rough search with the learned potential PET-MAD found easiest, and takes H in one order. That choice matters: for one Ru precursor, adding other cycles' carbon fragments cut the growth 7 to 600 times, and the precursor's own deposition thousands of times.", "rates": "Harmonic transition-state theory, on the adsorbates' own modes less a saddle's lowest, with those under 50 cm⁻¹ raised to that, and ideal gases with their full entropy. There's no tunnelling, and equivalent paths count once. Diffusion and a molecule's landing in its adsorbed state are assumed to have no barrier. An atom joins or leaves a solid, with no barrier, as a bare adatom. On a flat face a lone one usually lies well above the solid, so the last ligand may leave more easily at a real step or island. A metal atom can also do so with one of the face's O, as at a kink, and in a further run with one halogen. Either can give etching, which may or may not be real. Where DFT's layers of a compound film's own elements, or of Al or Zn, gather into islands, atoms also pass straight between those and the solids, which can speed etching as well as growth, though a step's values are a lone adatom's. Other atoms first have to leave theirs.", "simulation": "Our own mean-field rate equations, with 15 sites a nm² and nothing fitted to measurements, ran from the clean face for up to 100 cycles. Residues can go on building up for thousands, so even a growth that isn't marked as still changing may later fall, or stop. By-products never return, one with a metal, Si or B but no C or H leaves no faster than its vapour pressure in that functional allows (where it isn't also a reactant, and the calculated solids and 100 Pa of O2 can make it up; RPBE's is often many powers of ten above the others', and can give false etching), and the face keeps its structure. In a cycle, residues stay on top and block the face, and a solid that their chemical potentials favour is only noted. The precursor was also run by itself, on the steps that all its cycles on this face share, and once more with its metal's carbides, nitrides, oxides and phosphides free to grow and one atomic layer of the film within reach. Any carbon of its own can also become graphite, with no barrier, in a third such run, and in no other. In those three its own O, and its N except on a nitride, are crowded as its other fragments are. No other solid has a surface of its own, so the model can miss the growth of an oxide that ends a real window. The cycles ended sooner only where they repeated exactly, or were very slow to integrate. Any others are marked as still changing if their deposit varied by over 5% plus 0.005 atoms a nm² in the last 30, unless they swing. A swing's mean can depend on the time steps. The metal and each calculated compound of the film's two elements can grow, with no barrier to nucleation or to mixing, though a bare metal atom reaches a compound only through its pure solid, and one atomic layer of the earlier film can react in each cycle, or in the whole of a reactant's run by itself. Many windows rest on that depth. Si or B that nothing takes up stays adsorbed, so its dose limits itself by assumption. Bare foreign adatoms that are under 1e-20 a site name no solid, unless the face also holds islands of them, or bare carbon chains.", "crowding": "A fragment's binding weakens as in DFT's layers of it, or of one with the same two or more atoms other than H, and steeply beyond the densest, which a small cell can make too sharp for a large ligand. Any other, and NH3, is raised by the layer's spreading pressure times its van der Waals footprint, and if it's volatile by at most its binding. Any attraction in DFT's layers is left out, unless single atoms gather into islands. A gas with a calculated vapour pressure counts as volatile above 1e-4 Pa, a sharp switch that can itself start or stop the growth. Only this cycle's own layers lend their curves, so another cycle on this face may crowd the same fragment differently. A molecule that may lie on top of the layer takes almost no room, so one that evaporates slowly can pile up past a layer. A metal complex's saddle is raised as its reactants are, and any other by the mean of its two sides. There are no hydrogen bonds between unlike species, so NH3 and H2O are hindered too much. In 5678 of our rev-vdW-DF2 calculations of a fragment or a saddle in a layer of another, made after this rule was chosen, the mean rise was 0.52 eV, and 0.80 eV by this rule, whose mean error was 0.50 eV (77% of the rises' mean size). 40% of those layers were of O, CO, Cl or F, and 75% on pure metals. A full layer can jam, since a step's products need their whole size in it, which can give a false lack of growth. Growth can be very sensitive to those sizes: making one residue 7% smaller cut one cycle's a hundredfold, and giving fragments that differ only in H their own sizes, in place of one, moved some onsets by over 200 K, in several functionals alike. The model also assumes that H crowds only H, that bare metal atoms crowd only each other, that a co-reactant's own O, N, halogen, Si, B, Al or Zn species crowd only each other (but for O beside a halide or oxide precursor), and that all the rest crowd each other. In DFT's layers those groups do crowd each other. The assumption stands in for a real layer's defects and for reactions on top of it, so the groups' amounts can add up to more than a real face holds. One further run has a single group. Where a layer was calculated in two cells, and its lone fragment binds more strongly in the wider one than in the narrower, that gain is left out, as is any smaller repulsion."}, "checks_against_measurements": ["This model missed our pass mark against published processes (70% of each outcome right, and temperatures within 50 K, better than guessing their median and 75% in order). So did an earlier version, whose cases guided its changes. It ran at its own doses, on flat faces, and is fitted to no case, but wasn't built blind to any. Growth counted, self-limited or not, at any temperature that the paper tried, unless one foreign solid stayed favoured. The figures are rev-vdW-DF2's. Its new cases are too few for a pass. Of 6 processes that grew the metal, it grew it in 3, but all of those are just old cases with one more dose. In 6 that grew an oxide or a nitride, it grew no metal, but nothing else either. For 7 precursors, its temperatures of decomposition were a mean 219 K from the published ones (42% of the absolute temperature; +162 K with its sign), or 120 K (23%; +40 K) if their carbon can become graphite, against 85 K for guessing their median. Many of the published ones are only upper bounds, and one is disputed. On the old cases, which are no test of the changes, it grew the metal in 19 of the 24 that did (RPBE in 4, and rev-vdW-DF2 in 2 if every adsorbate crowds every other), and wrongly in 3 of the 11 that didn't. It was off by 78 K (16%; +58 K) in 18 lowest reported temperatures of growth, against 47 K for guessing, and by 267 K (50%; +255 K) in 8 of decomposition, or 126 K (24%; +37 K) with graphite, against 86 K. Temperatures outside 50 to 650 °C count as those ends, and without graphite 9 of the 15 precursors didn't decompose below 650 °C. Most of the processes that grew the metal burn the ligands of Ru, Rh or Ir, and none confirms the model's growth from a chloride, or of a silicide or an aluminide.", "Against the tabulated enthalpies of 26 whole reactions of 12 precursors (halides, carbonyls and RuO₄), for each molecule of precursor, the mean absolute error was 1.57 eV (47% of the mean size) in rev-vdW-DF2, 1.59 (47%) in r²SCAN+rVV10, 1.94 (57%) in optB88-vdW and 1.76 (52%) in RPBE. Every one was too far uphill in every method, so the methods' spread doesn't show this error. VASP repeated three of them in all but RPBE, and was a further 0.05 to 0.36 eV uphill (2% to 13% of the error). In rev-vdW-DF2, 93 differences between them of over 0.3 eV (5.1 on average) were 15% off, and 95% had the right sign. So rev-vdW-DF2 missed our pass mark (0.5 eV and 15%). For 3 that burn two precursors' ligands, the mean absolute error was 5.53 eV (8.9% of the mean size) in rev-vdW-DF2, 4.46 (7.1%) in r²SCAN+rVV10, 5.67 (9.1%) in optB88-vdW and 4.88 (7.8%) in RPBE. So rev-vdW-DF2 missed our pass mark (the same).", "Against 15 barriers of small molecules on Ru, Rh, Ir and NiAl, derived from measurements (three are those of functionals that match molecular beams, one of them RPBE), the mean absolute error was 0.41 eV (46% of the mean size) in rev-vdW-DF2, 0.50 (55%) in r²SCAN+rVV10, 0.35 (39%) in optB88-vdW and 0.16 (18%) in RPBE. On average rev-vdW-DF2 put the 7 from the gas 0.56 eV (77%) too low, the 5 splittings on the surface 0.29 eV (31%) too low and the 3 recombinations 0.28 eV (22%) too high. In rev-vdW-DF2, 29 differences between them of over 0.2 eV (0.87 on average) were 58% off, and 86% had the right sign. So rev-vdW-DF2 missed our pass mark (0.2 eV and 25%, with differences under 50% off and 85% right in sign). RPBE met it. Trends between faces are barely tested. No measured case had a halogen, a precursor or a large ligand, or was on Mo or a silicide.", "Against 9 binding energies of H, O and small molecules on Ru, Rh and Ir, derived from measurements, the mean absolute error was 0.33 eV (29% of the mean size) in rev-vdW-DF2, 0.49 (43%) in r²SCAN+rVV10, 0.33 (29%) in optB88-vdW and 0.29 (25%) in RPBE. In rev-vdW-DF2, all of them were too strong. RPBE's error is mostly that of NH₃ and two alkanes, which it binds too weakly or not at all. In rev-vdW-DF2, 7 differences between them of over 0.2 eV (0.61 on average) were 25% off, and 100% had the right sign. So rev-vdW-DF2 missed our pass mark (0.2 eV and 25%, with differences under 50% off and 85% right in sign). Trends between faces are barely tested. No measured case had a halogen, a precursor or a large ligand, or was on Mo or a compound."], "this_network": {"fragments": 89, "steps": {"with a saddle": 127, "with an estimated top": 5, "dropped, since a fragment of theirs falls apart by itself": 1}, "layers": 18}, "how_steps_are_given": "Each functional's list is the reaction energy and the barrier (electronic, in eV), and log10 of the rate constant per second at 200, 300 and 400 °C. All are for the bare face, and count from reactants that lie apart, so crowding changes them. A rate is the constant times each reactant's coverage, and a landing's is for one site at its dose's pressure. The bonds and the prefactor are rev-vdW-DF2's, and the prefactor goes with the electronic barrier at 300 °C. The lists of fastest steps rank only scissions, chosen transfers and desorption, and not additions or most other reverse steps, which may be faster.", "cycle": {"simulation": "rev-vdW-DF2's at 250 °C", "outcome": "self-limited growth; a dose converts or removes nearly all of the main solid within reach, so the amounts may depend on that assumed depth", "its last cycle's balance for each Ni atom, to two figures, without traces but with side reactions, which an endless supply of gas can make huge": "Ni(tmeda)Cl2(g) + 1.3 Si2Cl6(g) + 0.52 H2(g) → 0.49 Ni2Si(s) + 0.93 tmeda(g) + 2.2 SiCl4(g) + 0.049 HCN(g) + 1.3 HCl(g)", "route": "One closed route along that cycle's net flows, for one unit of Ni2Si. Others run beside it, so its net reaction needn't be the balance. On balance this route takes up no H2.", "net": {"reaction": "2 Ni(tmeda)Cl2(g) + 4 Si2Cl6(g) → Ni2Si(s) + 2 tmeda(g) + 7 SiCl4(g)", "electronic energy, and free energy at 200, 300 and 400 °C with each gas at 1 bar, in eV": {"rev-vdW-DF2": [-3.64, -5.92, -6.32, -6.71], "r²SCAN+rVV10": [-2.55, -4.83, -5.23, -5.62], "optB88-vdW": [-3.07, -5.35, -5.75, -6.14], "RPBE": [-4.12, -6.4, -6.8, -7.19]}, "agreement": "The functionals agree on the sign at 300 °C, where they differ by up to 1.57 eV, or 26% of its mean size.", "by_other_methods": {"about": "Enthalpy at 298 K, partly from measurement. The gases and the solid's free atoms are in each method, in Gaussians, with rev-vdW-DF2's vibrations. The atoms condense by their elements' measured enthalpies of sublimation (CRC Handbook, 2000), and a compound forms from its elements in rev-vdW-DF2. It has no spin–orbit coupling, whose lowering of a heavy atom would put deposition further downhill. No rate or simulation uses it. Against the tabulated enthalpies of 12 reductions of gaseous halides and oxides by H₂, the mean absolute error was 0.46 eV (20% of the mean size) in ωB97M-V, 0.55 (23%) in ωB97M(2) and 0.35 (15%) in CCSD(T). So ωB97M-V missed our pass mark (0.5 eV and 15%). On the 26 reactions by which the slabs' methods were checked, the mean absolute error was 0.72 eV (21% of the mean size) in ωB97M-V, 0.85 (25%) in ωB97M(2) and 0.32 (9.4%) in CCSD(T). On the 3 that burn ligands, the mean absolute error was 1.68 eV (2.7% of the mean size) in ωB97M-V, 1.68 (2.7%) in ωB97M(2) and 0.32 (2.1%) in CCSD(T) (on the 1 that gave a value). No scored case had Rh or Ir. The double hybrid ωB97M(2) can break down on Ni and Co complexes: it gives 4.0 eV for Ni(CO)4 → Ni + 4 CO, over twice CCSD(T)'s 1.9. No scored case had Co.", "enthalpy_at_25_°C_eV": {"CCSD(T)": -2.5, "ωB97M-V": -3.2, "ωB97M(2)": -2.59}}}, "doses": [{"dose": "Ni(tmeda)Cl2", "sum": "2 Ni(tmeda)Cl2(g) → 2 NiCl2* + 2 tmeda(g)", "steps": [{"step": "Ni(tmeda)Cl2(g) → Ni(tmeda)Cl2*", "times": "2", "rev-vdW-DF2": [-2.59, 0.0, 3.7, 3.7, 3.6], "r²SCAN+rVV10": [-2.32, 0.0, 3.7, 3.7, 3.6], "optB88-vdW": [-2.69, 0.0, 3.7, 3.7, 3.6], "RPBE": [-0.89, 0.0, 3.7, 3.7, 3.6]}, {"step": "Ni(tmeda)Cl2* → NiCl2* + tmeda*", "times": "2", "note": "Its top isn't a converged saddle, but is held where a learned potential's was.", "rev-vdW-DF2": [-1.69, 11.0, 11.4, 11.7], "r²SCAN+rVV10": [-1.7, 0.0, 13.0, 13.1, 13.1], "optB88-vdW": [-1.54, 0.2, 11.4, 11.7, 11.9], "RPBE": [-1.35, 0.24, 11.0, 11.4, 11.6], "log10_prefactor": 13.4}, {"step": "tmeda* → tmeda(g)", "times": "2", "rev-vdW-DF2": [2.47, 2.47, -5.6, -1.3, 1.7], "r²SCAN+rVV10": [2.81, 2.81, -9.2, -4.2, -0.8], "optB88-vdW": [2.56, 2.56, -6.5, -2.0, 1.1], "RPBE": [0.77, 0.77, 12.6, 13.1, 13.1], "log10_prefactor": 20.5}]}, {"dose": "Si2Cl6", "sum": "2 NiCl2* + 4 Si2Cl6(g) → Ni2Si(s) + 7 SiCl4(g)", "steps": [{"step": "Si2Cl6(g) → Si2Cl6*", "times": "4", "rev-vdW-DF2": [-1.1, 0.0, 4.7, 4.7, 4.6], "r²SCAN+rVV10": [-1.34, 0.0, 4.7, 4.7, 4.6], "optB88-vdW": [-1.19, 0.0, 4.7, 4.7, 4.6], "RPBE": [0.27, 0.27, -3.3, -2.6, -2.0]}, {"step": "Si2Cl6* → 2 SiCl3*", "times": "4", "note": "Its top isn't a converged saddle, but is held where a learned potential's was.", "rev-vdW-DF2": [-2.08, 0.31, 9.7, 10.3, 10.7], "r²SCAN+rVV10": [-2.19, 0.42, 8.5, 9.3, 9.8], "optB88-vdW": [-1.97, 0.37, 9.1, 9.8, 10.2], "RPBE": [-1.87, 0.57, 7.0, 8.0, 8.7], "log10_prefactor": 13.0}, {"step": "SiCl3* → SiCl2* + Cl*", "rev-vdW-DF2": [-0.22, 0.22, 10.3, 10.7, 10.9], "r²SCAN+rVV10": [-0.31, 0.11, 11.4, 11.6, 11.7], "optB88-vdW": [-0.08, 0.37, 8.7, 9.3, 9.8], "RPBE": [-0.03, 0.39, 8.4, 9.1, 9.6], "bonds_at_the_saddle": "Si–Cl 2.92 Å", "log10_prefactor": 12.6}, {"step": "NiCl2* → NiCl* + Cl*", "times": "2", "rev-vdW-DF2": [-0.18, 0.22, 10.5, 10.9, 11.2], "r²SCAN+rVV10": [-0.25, 0.22, 10.4, 10.8, 11.1], "optB88-vdW": [-0.13, 0.24, 10.2, 10.7, 11.0], "RPBE": [-0.12, 0.22, 10.4, 10.8, 11.1], "bonds_at_the_saddle": "Ni–Cl 2.87 Å", "log10_prefactor": 12.8}, {"step": "SiCl2* → SiCl* + Cl*", "rev-vdW-DF2": [-0.13, 0.1, 11.6, 11.8, 11.9], "r²SCAN+rVV10": [-0.01, 0.17, 10.9, 11.2, 11.4], "optB88-vdW": [-0.16, 0.09, 11.8, 11.9, 12.0], "RPBE": [-0.35, 0.09, 11.7, 11.9, 12.0], "bonds_at_the_saddle": "Si–Cl 2.75 Å", "log10_prefactor": 12.7}, {"step": "SiCl* → Cl* + Si*", "rev-vdW-DF2": [-0.21, 0.32, 8.9, 9.5, 9.9], "r²SCAN+rVV10": [-0.26, 0.32, 9.0, 9.6, 10.0], "optB88-vdW": [-0.17, 0.35, 8.6, 9.2, 9.7], "RPBE": [0.03, 0.52, 6.8, 7.8, 8.4], "bonds_at_the_saddle": "Si–Cl 2.28 Å", "log10_prefactor": 12.3}, {"step": "NiCl* → Ni* + Cl*", "times": "2", "rev-vdW-DF2": [0.12, 0.25, 9.9, 10.3, 10.7], "r²SCAN+rVV10": [0.35, 8.9, 9.5, 10.0], "optB88-vdW": [0.05, 0.2, 10.4, 10.8, 11.1], "RPBE": [0.07, 0.21, 10.3, 10.7, 11.0], "bonds_at_the_saddle": "Ni–Cl 3.02 Å", "log10_prefactor": 12.6}, {"step": "SiCl3* + Cl* → SiCl4*", "times": "7", "rev-vdW-DF2": [1.15, 1.55, -4.1, -1.2, 0.8], "r²SCAN+rVV10": [1.18, 1.62, -4.9, -1.9, 0.2], "optB88-vdW": [1.1, 1.54, -4.0, -1.1, 0.9], "RPBE": [1.02, 1.52, -3.9, -1.0, 1.0], "bonds_at_the_saddle": "Si–Cl 2.08 Å", "log10_prefactor": 12.4}, {"step": "SiCl4* → SiCl4(g)", "times": "7", "rev-vdW-DF2": [0.95, 0.95, 6.8, 8.4, 9.4], "r²SCAN+rVV10": [1.14, 1.14, 4.7, 6.6, 8.0], "optB88-vdW": [0.99, 0.99, 6.4, 8.0, 9.1], "RPBE": [-0.09, 0.0, 13.0, 13.1, 13.1], "log10_prefactor": 16.7}, {"step": "Ni* → Ni(s)", "times": "2", "reaction_energy_eV": {"rev-vdW-DF2": -0.06, "r²SCAN+rVV10": -0.2, "optB88-vdW": -0.02, "RPBE": 0.08}}, {"step": "1/2 Ni(s) + Si* → 1/2 NiSi2(s)", "times": "4", "reaction_energy_eV": {"rev-vdW-DF2": -0.05, "r²SCAN+rVV10": -0.16, "optB88-vdW": -0.03, "RPBE": 0.04}}, {"step": "2/3 NiSi2(s) → 1/3 Ni2Si(s) + Si*", "times": "3", "reaction_energy_eV": {"rev-vdW-DF2": -0.32, "r²SCAN+rVV10": -0.2, "optB88-vdW": -0.32, "RPBE": -0.39}}]}]}, "competing_reactions": {"fastest_steps_of_each_reactant_and_ligand": {"Ni(tmeda)Cl2*": [{"step": "Ni(tmeda)Cl2* → NiCl2* + tmeda*", "values": "as above"}, {"step": "Ni(tmeda)Cl2* → Ni(tmeda)Cl* + Cl*", "rev-vdW-DF2": [-1.38, 0.33, 10.1, 10.7, 11.2], "r²SCAN+rVV10": [-1.44, 0.03, 13.0, 13.1, 13.1], "optB88-vdW": [-1.18, 0.28, 10.6, 11.2, 11.5], "RPBE": [-0.93, 0.26, 10.9, 11.3, 11.7], "bonds_at_the_saddle": "Ni–Cl 3.02 Å", "log10_prefactor": 13.6}, {"step": "Ni(tmeda)Cl2* → Ni(CH3N(CH3)CH2CHN(CH3)CH3)Cl2* + H*", "rev-vdW-DF2": [-0.89, 0.75, 8.5, 9.6, 10.4], "r²SCAN+rVV10": [-0.89, 0.9, 6.9, 8.2, 9.2], "optB88-vdW": [-0.69, 0.86, 7.2, 8.5, 9.5], "RPBE": [-0.22, 1.0, 5.7, 7.3, 8.4], "bonds_at_the_saddle": "C–H 1.89 Å", "log10_prefactor": 16.1}, {"step": "Ni(tmeda)Cl2* → Ni(tmeda)Cl2(g)", "rev-vdW-DF2": [2.59, 2.59, -9.0, -4.4, -1.2], "r²SCAN+rVV10": [2.32, 2.32, -6.1, -2.0, 0.9], "optB88-vdW": [2.69, 2.69, -10.1, -5.3, -1.9], "RPBE": [0.89, 0.89, 9.1, 10.6, 11.6], "log10_prefactor": 18.4}], "Si2Cl6*": [{"step": "Si2Cl6* → 2 SiCl3*", "values": "as above"}, {"step": "Si2Cl6* → SiCl2SiCl3* + Cl*", "rev-vdW-DF2": [-1.62, 0.27, 9.5, 10.0, 10.3], "r²SCAN+rVV10": [-1.72, 0.32, 8.9, 9.5, 9.9], "optB88-vdW": [-1.48, 0.31, 9.1, 9.6, 10.0], "RPBE": [-1.23, 0.45, 7.6, 8.4, 9.0], "bonds_at_the_saddle": "Cl–Si 2.10 Å", "log10_prefactor": 12.3}, {"step": "Si2Cl6* → Si2Cl6(g)", "rev-vdW-DF2": [1.1, 1.1, 6.4, 8.3, 9.5], "r²SCAN+rVV10": [1.34, 1.34, 3.8, 6.1, 7.7], "optB88-vdW": [1.19, 1.19, 5.5, 7.5, 8.9], "RPBE": [-0.27, 0.0, 13.0, 13.1, 13.1], "log10_prefactor": 17.9}], "H2*": [{"step": "H2* → 2 H*", "rev-vdW-DF2": [0.04, 0.44, 9.3, 10.0, 10.5], "r²SCAN+rVV10": [0.05, 0.41, 9.6, 10.2, 10.7], "optB88-vdW": [0.09, 0.48, 8.9, 9.6, 10.2], "RPBE": [0.01, 0.48, 8.9, 9.7, 10.2], "bonds_at_the_saddle": "H–H 1.59 Å", "log10_prefactor": 13.9}, {"step": "H2* → H2(g)", "rev-vdW-DF2": [0.58, 0.58, 9.0, 9.9, 10.6], "r²SCAN+rVV10": [0.73, 0.73, 7.4, 8.6, 9.5], "optB88-vdW": [0.52, 0.52, 9.7, 10.5, 11.1], "RPBE": [0.37, 0.37, 11.2, 11.7, 12.1], "log10_prefactor": 15.0}, {"step": "H2* + Cl* → HCl* + H*", "note": "Its top isn't a converged saddle, but is held where a learned potential's was.", "rev-vdW-DF2": [1.11, 1.12, 2.2, 4.1, 5.4], "r²SCAN+rVV10": [1.2, 1.24, 1.0, 3.1, 4.6], "optB88-vdW": [1.12, 1.16, 1.8, 3.8, 5.1], "RPBE": [0.95, 1.06, 2.9, 4.6, 5.9], "log10_prefactor": 14.0}], "tmeda*": [{"step": "tmeda* → CH3N(CH3)CH2CHN(CH3)CH3* + H*", "rev-vdW-DF2": [0.39, 1.18, 2.7, 4.7, 6.0], "r²SCAN+rVV10": [0.36, 1.16, 3.0, 4.8, 6.2], "optB88-vdW": [0.49, 1.34, 1.1, 3.3, 4.9], "RPBE": [0.48, 1.32, 1.3, 3.5, 5.0], "bonds_at_the_saddle": "C–H 1.54 Å", "log10_prefactor": 15.1}, {"step": "tmeda* → tmeda(g)", "values": "as above"}]}, "the_precursor_alone": {"about": "One dose and purge of the precursor on the clean face at 400 °C, in rev-vdW-DF2's simulation.", "gases_given_off_less_taken_up_per_nm2": {"Ni(tmeda)Cl2(g)": -15, "tmeda(g)": 12, "H2(g)": 5.1, "SiCl4(g)": 5.0, "HCl(g)": 2.4, "HCN(g)": 1.5, "CH3N(CH3)CHCHN(CH3)CH3(g)": 1.4}, "left_on_each_nm2": {"NiCl2*": 2.8, "C2*": 1.2, "Cl*": 0.53, "NiCl*": 0.11}, "one_of_its_routes": "Ni(tmeda)Cl2(g) → NiCl2* + tmeda(g)", "steps": [{"step": "Ni(tmeda)Cl2(g) → Ni(tmeda)Cl2*", "values": "as above"}, {"step": "Ni(tmeda)Cl2* → NiCl2* + tmeda*", "values": "as above"}, {"step": "tmeda* → tmeda(g)", "values": "as above"}]}, "by_thermodynamics": {"about": "Each reactant's most favourable overall reaction by itself or with the film, whatever its rate, among the calculated solids and this network's gases, by rev-vdW-DF2's free energy at 300 °C.", "Ni(tmeda)Cl2": {"reaction": "74/7 Ni2Si(s) + Ni(tmeda)Cl2(g) → 5/7 Ni31Si12(s) + 1/2 Si3N4(s) + 2 C(s) + 1/2 SiCl4(g) + 4 CH4(g)", "electronic energy, and free energy at 200, 300 and 400 °C with each gas at 1 bar, in eV": {"rev-vdW-DF2": [-4.79, -7.53, -8.01, -8.48], "r²SCAN+rVV10": [-4.49, -7.23, -7.71, -8.18], "optB88-vdW": [-5.32, -8.06, -8.54, -9.01], "RPBE": [-4.91, -7.65, -8.13, -8.6]}, "agreement": "The functionals agree on the sign at 300 °C, where they differ by up to 0.83 eV, or 10% of its mean size."}, "Si2Cl6": {"reaction": "1/2 Ni2Si(s) + Si2Cl6(g) → NiSi(s) + 3/2 SiCl4(g)", "electronic energy, and free energy at 200, 300 and 400 °C with each gas at 1 bar, in eV": {"rev-vdW-DF2": [-0.29, -0.54, -0.58, -0.63], "r²SCAN+rVV10": [-0.32, -0.58, -0.62, -0.66], "optB88-vdW": [-0.21, -0.47, -0.51, -0.55], "RPBE": [-0.27, -0.53, -0.57, -0.61]}, "agreement": "The functionals agree on the sign at 300 °C, where they differ by up to 0.11 eV, or 19% of its mean size."}, "H2": "none"}, "decomposition_in_the_gas": {"method": "Single points in Gaussian bases in our DFT code, on PBE0-D3(BJ) structures, for the single steps that a search with the learned potential OrbMol-v2 found likeliest. Saddles have transition-state theory's rates, and bonds that break without one a ceiling, from rejoining at every collision. The rates are for 10 Pa of the vapour in 100 Pa of N2, and are forward ones alone, so less is lost where the products rejoin. Surfaces, chains and routes of several steps aren't counted, and can be far faster. Against 5 measured rates of silanes' and aluminium alkyls' eliminations at high pressure, the rates were off by a mean factor of 18.1 in ωB97M-V, 19.8 in PBE0-D3(BJ) and 86.0 in r²SCAN-D4. As free-energy barriers, in ωB97M-V, 8 differences between them of over 0.2 eV (0.68 on average) were 29% off, and 100% had the right sign. So ωB97M-V missed our pass mark (tenfold, with differences under 50% off and 85% right in sign). No transition metal's rate was checked, nor the slowing at low pressure. These rates aren't in the simulation.", "Ni(tmeda)Cl2": {"fastest_at_400_°C": "Ni(tmeda)Cl2 → NiCl2 + tmeda", "doubts": ["Some of these results are doubtful; see the notes after them."], "log10 of a ceiling on the calculated channels' forward rate per second at 200, 300 and 400 °C": {"ωB97M-V": [-6.5, -2.2, 0.9], "PBE0-D3(BJ)": [-5.7, -1.5, 1.4], "r²SCAN-D4": [-5.7, -1.4, 1.5], "ωB97M(2)": [-7.6, -3.0, 0.1], "CCSD(T)": [-9.4, -4.5, -1.1]}, "notes_on_the_results": {"doubts": ["ωB97M-V's energy of Ni(tmeda)Cl2 → NiCl2 + tmeda is 26 kJ/mol below CCSD(T)'s 269 (both electronic), so the main value is unsure."]}}, "Si2Cl6": {"fastest_at_400_°C": "Si2Cl6 → SiCl4 + SiCl2", "log10 of the calculated channels' forward rate per second at 200, 300 and 400 °C": {"ωB97M-V": [-7.2, -3.5, -1.0], "PBE0-D3(BJ)": [-7.7, -3.9, -1.3], "r²SCAN-D4": [-7.7, -4.0, -1.3], "ωB97M(2)": [-8.3, -4.4, -1.7], "CCSD(T)": [-8.8, -4.8, -2.1]}}, "H2": {"fastest_at_400_°C": "H2 → 2 H", "log10 of a ceiling on the calculated channels' forward rate per second at 200, 300 and 400 °C": {"ωB97M-V": [-39.8, -31.6, -25.8], "PBE0-D3(BJ)": [-38.0, -30.1, -24.5], "r²SCAN-D4": [-39.4, -31.3, -25.6], "ωB97M(2)": [-39.8, -31.6, -25.8], "CCSD(T)": [-40.2, -31.9, -26.1]}}}}, "simulated_growth": {"about": "Simulated every 25 °C. Growth is the metal's atoms a nm² in the last cycle, and counts from 0.15. It's unlimited, as in chemical vapour deposition, if it's over 30 or if a dose of the precursor by itself still deposits over a quarter as much after 200 to 1,900 s of it, on the shared steps, which lack any traps or routes that this cycle's add. That deposit may then still be changing, by tenfold or more. What one reactant deposits otherwise is named at about that share, and etching is a net loss of the metal. Such rates assume an endless supply of gas. Self-limited growth needn't be saturated, since the cycle may clear the residues that stop a reactant by itself. A window is where growth is self-limited, the metal's share of the deposit is within 9 at.% of the film's, the precursor doesn't go on depositing with its residues, and no foreign solid is named. One is named only if it's favoured at the end of every dose (in unlimited growth, of the precursor's), among the elements and the incomplete set of compounds, nearly all binary, that were calculated. The face also has to hold over one atom a nm² of each of its foreign elements, even if only in whole ligands, so a solid may be favoured within a window too. Of several, the one that gains most for each of its atoms is named, though another may be more stable. All four functionals put every checked deposition from a halide, a carbonyl or RuO4 too far uphill, by about half of its enthalpy's mean size, so a lack of growth, or etching, may be false even where they agree.", "doubt": "Any metal from the precursor by itself grows at this compound face's rates, though it would soon cover the face, so such growth may be false. The precursor's carbon has no sink in the model's main runs, so any that stays shuts the face, and limits the growth by assumption. A lack of deposition by the precursor alone, or a window's upper end, is therefore no sign that it's stable. In the other limit, if its carbon can also become graphite with no barrier, which may be too easy, the precursor alone first goes on depositing at 350 °C in rev-vdW-DF2. Only bare C atoms and chains become graphite, so any other fragments can jam the face, and delay that by over 100 K. NiCl2 leaves as fast as its vapour pressure in the model allows at 350 to 375 °C in r²SCAN+rVV10. That rate is an upper bound, and the pressure can be several powers of ten off, so any etching, onset or end of growth there is unsure. Each functional takes free Ni(tmeda)Cl2 at its own lowest spin, with 0 unpaired electrons in rev-vdW-DF2, but 2 in r²SCAN+rVV10 and 2 in RPBE. On the face they all began from rev-vdW-DF2's spin, so one that favours another may bind it too weakly, by up to several tenths of an eV. In rev-vdW-DF2 at 100 to 400 °C a dose converts or removes nearly all of the main solid in the one layer within reach, so with a deeper reach it might go on. Whether rev-vdW-DF2 has a window rests on which adsorbates are assumed to crowd each other.", "rev-vdW-DF2": {"°C": [100, 150, 200, 250, 300, 350, 400], "Ni in a cycle": [1.9, 4.2, 5.0, 10, 15, 26, 26], "Si in a cycle": [0.92, 2.1, 2.4, 5.0, 7.7, 13, 13], "Ni from the precursor alone, with no sink for its carbon": [0, 0, 0.014, 0.013, 0.073, 0.71], "Ni from the precursor alone, if its residues can form solids, and its carbon graphite, with no barrier": [0, 0, 0.014, 0.012, 0.074, 0.73], "C left in broken ligands by its first dose": [0.017, 0, 0.73], "at_50_°C_where_the_cycles_give_no_growth": {"left_on_each_nm2": {"NiCl2*": 3.3, "SiCl3*": 3.2, "Cl*": 0.85}, "most_limiting_step": "H2* + Cl* → HCl* + H*, in the dose and purge of H2. Its barrier on the bare face is 1.12 eV. Made ten times faster both ways, it raises the growth a few cycles later from 0.068 to 0.28, the most of 17 tried that pile up no residue. Over the last 20 of 200 more cycles the mean growth is 0.28 with that haste, and 0.068 without."}}, "r²SCAN+rVV10": {"outcomes": {"50 °C": "no growth of Ni2Si", "125 to 525 °C": "self-limited growth; a dose converts or removes nearly all of the main solid within reach, so the amounts may depend on that assumed depth", "550 to 650 °C": "unlimited growth, with solid C favoured; a dose converts or removes nearly all of the main solid within reach, so the amounts may depend on that assumed depth"}, "°C": [100, 150, 200, 250, 300, 350, 400], "Ni in a cycle": [1.0, 4.5, 7.8, 10, 15, 27], "Si in a cycle": [0.5, 1.2, 2.3, 3.9, 5.2, 7.7, 14], "Ni from the precursor alone, with no sink for its carbon": [0, 0, 0, 0.021, 0, 0.011, 0.044], "Ni from the precursor alone, if its residues can form solids, and its carbon graphite, with no barrier": [0, 0, 0, 0.019, 0, 0.011, 0.045], "still_changing_in_the_last_cycle": "50 °C", "C left in broken ligands by its first dose": [0, 0.012, 0.01, 0.22, 0.99, 2.2], "at_50_°C_where_the_cycles_give_no_growth": {"left_on_each_nm2": {"NiCl2*": 3.6, "SiCl3*": 3.2, "Cl*": 0.21}, "most_limiting_step": "H2* + Cl* → HCl* + H*, in the dose and purge of H2. Its barrier on the bare face is 1.24 eV. Made ten times faster both ways, it raises the growth a few cycles later from 0.015 to 0.056, the most of 5 tried that pile up no residue. Over the last 20 of 200 more cycles the mean growth is 0.054 with that haste, and 0.014 without."}}, "optB88-vdW": {"°C": [100, 150, 200, 250, 300, 350, 400], "Ni in a cycle": [0.14, 2.9, 4.9, 8.6, 23, 25, 24], "Si in a cycle": [0.053, 1.4, 2.2, 4.3, 12, 12, 12], "Ni from the precursor alone, with no sink for its carbon": [0, 0, 0, 0, 0.022, 0.075, 0.26], "Ni from the precursor alone, if its residues can form solids, and its carbon graphite, with no barrier": [0, 0, 0, 0, 0.022, 0.076, 0.27], "C left in broken ligands by its first dose": [0, 0, 0, 0.01, 0.15, 0.65, 1.5], "at_100_°C_where_the_cycles_give_no_growth": {"left_on_each_nm2": {"SiCl3*": 3.1, "Cl*": 0.37, "Ni*": 0.14}, "most_limiting_step": "Cl* + H* → HCl*, in the dose and purge of H2. Its barrier on the bare face is 1.11 eV. Made ten times faster both ways, it raises the growth a few cycles later from 0.14 to 0.84, the most of 10 tried that pile up no residue. Over the last 20 of 200 more cycles the mean growth is 0.84 with that haste, and 0.14 without."}}, "RPBE": {"outcomes": {"50 to 100 °C": "no growth of Ni2Si", "125 to 550 °C": "self-limited growth, off the film's composition", "575 to 650 °C": "unlimited growth, off the film's composition"}, "°C": [100, 150, 200, 250, 300, 350, 400], "Ni in a cycle": [0.075, 2.3, 2.8, 2.7, 2.4, 2.2], "Si in a cycle": [0, 0, 0, 0, 0, 0, 0], "Ni from the precursor alone, with no sink for its carbon": [0, 0, 0, 0, 0, 0, 0], "Ni from the precursor alone, if its residues can form solids, and its carbon graphite, with no barrier": [0, 0, 0, 0, 0, 0, 0], "still_changing_in_the_last_cycle": "75 °C", "C left in broken ligands by its first dose": [0, 0, 0, 0, 0, 0, 0], "at_100_°C_where_the_cycles_give_no_growth": {"most_limiting_step": "NiCl2* + H* → NiCl* + HCl*, in the dose and purge of H2. Its barrier on the bare face is 1.02 eV. Made ten times faster both ways, it raises the growth a few cycles later from 0.075 to 0.22, the most of 8 tried that pile up no residue. Over the last 20 of 200 more cycles the mean growth is 0.22 with that haste, and 0.075 without."}}, "rev-vdW-DF2, if every adsorbate crowds every other": {"50 to 150 °C": "no growth of Ni2Si", "175 to 425 °C": "self-limited growth, off the film's composition", "450 to 650 °C": "unlimited growth, off the film's composition, with solid C favoured"}}, "one_simulated_cycle": {"about": "Cycle 6 of rev-vdW-DF2's simulation at 250 °C, on each nm². Only the largest amounts are given.", "doses": [{"dose": "Ni(tmeda)Cl2", "gases_given_off_less_taken_up": {"Ni(tmeda)Cl2(g)": -10, "tmeda(g)": 9.4, "SiCl4(g)": 3.2, "H2(g)": 1.7, "HCN(g)": 0.49, "CH3N(CH3)CHCHN(CH3)CH3(g)": 0.41, "C2H2(g)": 0.33}, "left_after_its_purge": {"NiCl2*": 3.5, "Ni*": 2.8, "Cl*": 0.32, "SiCl3*": 0.18, "C2*": 0.17, "NiCl*": 0.066}, "change_in_solids": {"Ni2Si(s)": -4.9, "Ni3Si(s)": 4.0, "Ni(s)": 0.28, "Ni31Si12(s)": 0.046}}, {"dose": "Si2Cl6", "gases_given_off_less_taken_up": {"SiCl4(g)": 19, "Si2Cl6(g)": -13}, "left_after_its_purge": {"Cl*": 5.8, "SiCl3*": 2.0, "SiCl2*": 0.74, "SiCl*": 0.29, "C2*": 0.17, "NiCl2*": 0.16}, "change_in_solids": {"Ni2Si(s)": 9.8, "Ni3Si(s)": -4.0, "Ni(s)": -0.28, "Ni31Si12(s)": -0.04}}, {"dose": "H2", "gases_given_off_less_taken_up": {"HCl(g)": 13, "H2(g)": -7.0, "C2H4(g)": 0.17}, "left_after_its_purge": {"Si*": 3.0, "Cl*": 0.81}, "change_in_solids": {"Ni2Si(s)": 0.13, "Ni3Si2(s)": 0.023}}]}, "simulated_window_up_to_400_°C": {"rev-vdW-DF2": "75 to 400 °C", "r²SCAN+rVV10": "75 to 400 °C", "optB88-vdW": "125 to 400 °C", "RPBE": "none", "agreement": "The functionals disagree on whether there is one.", "rev-vdW-DF2, if every adsorbate crowds every other": "none", "rev-vdW-DF2, if a metal atom can join or leave the film with one halogen, as at a kink": "75 to 400 °C", "what the precursor's own deposition leaves of each window if its carbon can also become graphite with no barrier": {"rev-vdW-DF2": "75 to 400 °C", "r²SCAN+rVV10": "75 to 400 °C", "optB88-vdW": "125 to 400 °C"}, "caveat": "Within rev-vdW-DF2's window, a long dose of the precursor by itself favours solid C. It might go on decomposing on that solid, which the model can't show, so a real window may end far lower.", "self-limited growth, without the window's other conditions": {"rev-vdW-DF2": "75 to 400 °C", "r²SCAN+rVV10": "75 to 400 °C", "optB88-vdW": "125 to 400 °C", "RPBE": "125 to 400 °C"}}}